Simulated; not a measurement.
{"formula": "YCrFeSi2", "space_group": "I-4m2", "property": "altermagnetism and spin splitting", "method": {"name": "r²SCAN", "program": "dft", "known_error": "Its classing of a given order agreed with a second analysis for all 137 antiferromagnets in our tests, so it is as sure as the calculated order and structure."}, "notes": ["In the calculated order, spins are parallel out to 3.90 Å, and opposed in all of the Cr–Fe pairs at 5.20 Å and in none of the Cr–Cr pairs at 5.52 Å. The real crystal's pattern can be another.", "The remaining notes are on the crystal's structure and ground state.", "r²SCAN puts the magnetic metals Cr, Fe and Co too low in energy beside many of their compounds, so one that has been made can seem unstable, most of all where that element is among its competing phases.", "r²SCAN can give a metal moments that are too large, or that the real one lacks, and can choose the wrong order."], "caution": "The crystal's structure or ground state is in some doubt; see the notes after the results.", "structure": {"cell": {"a": 3.902, "c": 10.409}, "sites": [["Y", "2a", 0, 0, 0], ["Cr", "2c", 0, 0.5, 0.25], ["Fe", "2d", 0, 0.5, 0.75], ["Si", "4e", 0, 0, 0.3818]], "relaxed_in": "r²SCAN", "starting_structure": "a calculated one from the Alexandria database"}, "values": {"is_altermagnet": false, "largest_spin_moment_within_a_sphere_μB": 2.14}, "ground_state": {"method": "r²SCAN", "program": "dft", "energy_above_hull_meV_per_atom": 30, "magnetic_order": "antiferromagnetic"}, "notes_on_the_results": {"notes": ["It isn't an altermagnet, since a translation takes one spin's atoms to the other's, which makes the two spins' bands the same at every k-point. None of the orders that were searched is one.", "The remaining notes are on the crystal's structure and ground state.", "Another structure of this formula, one from our own calculations in space group P4/nmm, lies 10 meV per atom below the crystal."]}}